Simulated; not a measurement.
{"formula": "La2RhGe2", "space_group": "C2/m", "property": "orbital make-up of the electronic states", "method": {"name": "r²SCAN, with Löwdin's projections of the states", "program": "our DFT code", "known_error": "In our tests on 61 crystals, our DFT code and VASP agreed within 0.05 eV on a centre and 1 point on a share nine times in ten, but another choice of orbitals often changes a share by 10 to 60% of itself, and typically moves a centre by 0.1 eV, or by 0.3 for an early metal's d and 0.7 for a metal's p."}, "notes": ["Our DFT code projects the states on free atoms' orbitals, made orthogonal by Löwdin's method, and our own script averages over energy, so counts and shares are approximate.", "A shell's centre is the mean energy of the middle 80% of its filled states, over all its element's atoms, and its marks are the means around their 10% and 90% points. Its count includes its share of the bonds, so a formally empty shell has one too.", "Energies are from the Fermi level, and states are counted down to −12 eV, or −17 for La 5d, Ge 4s and Ge 4p. A shell may have gaps between its marks, so its centre is a mean and needn't be a level. Weight in a distant band can pull a mark far out, and the centre too.", "Densities of states are of both spins, and are converged to about 5%, except beside narrow peaks and in dips. Those at the Fermi level are averaged over about 0.1 eV, so beside a steep edge they take in its tail.", "The rest of the states lies in shells that aren't named, such as most elements' outer s, or in no orbital, as between the atoms. Most metals' empty p shells aren't projected on, so their neighbours' counts and shares take in part of that weight.", "The d shell of La is wide enough to take in part of the neighbours' states, so its weight in the filled states and at the Fermi level can be too high.", "The f shell of La is empty in the free atom, so its count is mixed in from other states, and its weight in the filled states and at the Fermi level depends much on the projection."], "structure": {"cell": {"a": 11.316, "b": 4.382, "c": 10.751, "beta": 116.6}, "sites": [["La", "4i", 0.0088, 0, 0.337], ["La", "4i", 0.1925, 0, 0.1174], ["Rh", "4i", 0.276, 0, 0.6661], ["Ge", "4i", 0.3302, 0, 0.4439], ["Ge", "4i", 0.4912, 0, 0.1176]], "relaxed_in": "r²SCAN", "starting_structure": "a guess, made by putting other elements into another crystal's structure, and relaxing or resizing it with learned potentials"}, "values": {"filled_shells": {"La 5d": {"electrons_per_atom": 2.1, "centre_eV": -2.15, "lower_mark_eV": -6.9, "upper_mark_eV": -0.3}, "La 4f": {"electrons_per_atom": 0.2, "centre_eV": -1.57, "lower_mark_eV": -4.4, "upper_mark_eV": -0.2}, "Rh 4d": {"electrons_per_atom": 8.3, "centre_eV": -2.44, "lower_mark_eV": -3.7, "upper_mark_eV": -1.1}, "Ge 4s": {"electrons_per_atom": 1.4, "centre_eV": -8.39, "lower_mark_eV": -9.4, "upper_mark_eV": -5.2}, "Ge 4p": {"electrons_per_atom": 2.8, "centre_eV": -2.36, "lower_mark_eV": -4.5, "upper_mark_eV": -0.5}}, "states_at_the_fermi_level_per_eV_per_atom": 0.7, "mean_states_per_eV_per_atom_in_ranges_from_the_fermi_level": {"−1.5 to 0 eV": 0.74, "−0.3 to 0 eV": 0.75, "0 to 0.3 eV": 0.48, "0 to 1.5 eV": 0.64}, "shares_at_the_fermi_level_percent": {"La 5d": 41, "Ge 4p": 28, "Rh 4d": 18, "La 4f": 5, "Ge 4s": 1, "the rest": 7}, "states_at_the_fermi_level_per_eV_per_atom_of_its_element": {"La 5d": 0.72, "La 4f": 0.08, "Rh 4d": 0.62, "Ge 4s": 0.02, "Ge 4p": 0.49}}, "ground_state": {"method": "r²SCAN", "program": "our DFT code", "energy_above_hull_meV_per_atom": 50, "magnetic_order": "none"}, "notes_on_the_results": {"notes": ["Within 1.5 eV of the Fermi level the density of states, per eV and atom and averaged over about 0.1 eV, is highest (0.98) at +0.60 eV. It stays above half of that from +0.28 to +0.78 eV. Within 1.5 eV of the Fermi level it is lowest (0.30) at +0.90 eV.", "The remaining notes are on the crystal's structure and ground state.", "Another structure of this formula, one from Alexandria in space group C2/m too but with its atoms arranged differently, lies 34 meV per atom below the crystal."]}, "run_times": {"this_property": ["Our DFT code, r²SCAN single point with density of states (10 atoms, 9×9×9 k-mesh, 17×17×17 k-mesh for the density of states): 3.4 min on 16 vCPUs (Intel Xeon)."]}}